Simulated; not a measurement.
{"formula": "MnZrNbO6", "space_group": "P4_2nm", "property": "band gap and magnetic moments under pressure", "method": {"name": "r²SCAN+U (U = 1.7 eV on Mn), from cells of slightly less and more volume with the shape and atoms relaxed, at 0 K", "program": "dft", "known_error": "In our tests of r²SCAN on nine mostly stiff crystals without moments, the gap's dE/d ln V was on average 1.0 eV from the measured one and its dE/dP 7 meV per GPa, though a soft crystal's error per GPa can be many times that, and those tests say nothing of a magnet's slopes."}, "notes": ["The remaining notes are on the crystal's structure and ground state.", "In our tests on oxides, the gap in r²SCAN with a U missed measured ones by 0.5 eV on average, and was about as often too wide as too narrow.", "r²SCAN+U can choose the wrong magnetic order, or give one to a crystal that really has none."], "caution": "Some of these results are doubtful; see the notes after them.", "values": {"gap_slope_with_pressure_meV_per_GPa": null, "gap_slope_with_log_volume_eV": null, "least_direct_gap_slope_with_log_volume_eV": null, "log_moment_slope_with_log_volume": null, "hydrostatic_bulk_modulus_GPa": null}, "structure": {"cell": {"a": 4.797, "c": 9.214}, "sites": [["Mn", "2a", 0, 0, 0], ["Zr", "2a", 0, 0, 0.3322], ["Nb", "2a", 0, 0, 0.6651], ["O", "4c", 0.1869, 0.1869, 0.8386], ["O", "4c", 0.1896, 0.1896, 0.5119], ["O", "4c", 0.1986, 0.1986, 0.1613]], "relaxed_in": "r²SCAN+U (U = 1.7 eV on Mn)", "starting_structure": "a calculated one from the Alexandria database"}, "ground_state": {"method": "r²SCAN+U", "program": "dft", "energy_above_hull_meV_per_atom": 55, "band_gap_eV": 1.4, "magnetic_order": "antiferromagnetic"}, "notes_on_the_results": {"notes": ["Under pressure the cell's shape doesn't follow smoothly, so the numbers that follow may be far off, and don't count as results. With 2% less and more volume (steps of 0.02 in ln V), and the shape and atoms relaxed, in the same magnetic order, the pressure changes by +3.58 and −3.84 GPa, which is a bulk modulus of 186 GPa. Each 1% of volume changes a by 0.46% and c by 0.08%. The r²SCAN+U gap changes by −21 meV when squeezed and by +58 meV when stretched. Those make no single slope. The squeezed side alone gives a dE/d ln V of 1.05 eV and the stretched side 2.92, and neither counts as a result. The least direct gap changes by +3 meV when squeezed and by +72 meV when stretched. Those make no single slope. The squeezed side alone gives a dE/d ln V of −0.15 eV and the stretched side 3.62, and neither counts as a result. The integral of the spin density's size, which is 0.47 μB per atom, changes by −1.49% when squeezed and by +0.34% when stretched. Those make no single slope, as where the spin state changes. The squeezed side alone gives a d ln m/d ln V of 0.75 and the stretched side 0.17, and neither counts as a result.", "Its elastic constants didn't settle whether the structure is mechanically stable, and these results are for it with its symmetry kept."]}, "run_times": {"this_property": ["r²SCAN+U relaxation in a fixed cell, 9 runs (36 atoms, 90 k-points, spin-polarised): from 88 s (6 steps) to 4.9 min (15 steps) on 16 vCPUs (AMD EPYC), summing to 21 min.", "r²SCAN+U single point with band energies, 3 runs (36 atoms, 90 k-points, bands at 69 k-points, spin-polarised): 74 to 89 s each on 16 vCPUs (AMD EPYC), summing to 4.1 min.", "Together these used 6.7 vCPU-hours."]}}